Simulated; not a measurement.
{"material": "amorphous SiO₂/largely crystalline HfO₂ with an oxide layer of 75% Li and 25% Al", "family": "dipole layers between amorphous silica and largely crystalline hafnia", "design": {"dopant": "Al", "codopant": "Li", "share": 75}, "added_cations_1e14_per_cm2": {"Al": 1.81, "Li": 5.44}, "method": "Learned potentials made this structure. NEP89 quenched the two films, and PET-MAD relaxed them, and then, with every mass set to 25 u, melted the middle of the stack at 5000 K, held it at 3200 K for 4.5 ps, cooled it to 1400 K in 9 ps and then to 100 K, and relaxed it. r²SCAN at 500 eV (PAW, Γ point, dipole correction) then relaxed it for up to 12 steps, towards 0.12 eV/Å. Atoms tagged 0 stayed where the potentials put them, and those tagged 2 moved as one body. The undoped stacks' and crystalline oxides' values were calculated beforehand in the DFT code, with the same PAW files. A threshold shift is the vacuum step of a blank, which is the same stack with a layer of HfO₂, less this stack's.", "check_against_measurements": "This method missed its check: for six elements, differences between mean shifts were 0.32 V off, where 0.25 was allowed and predicting no change gives 0.44. That supports a large change's direction, and not its size. The other quantities are unchecked. Measured with Al alone, in other stacks: +40 mV for each 10¹⁴/cm² (Suarez-Segovia et al., IEEE Electron Device Letters), and +0.12 V for 0.56 nm of its oxide (Zheng et al., IEEE Transactions on Electron Devices, 2022). No measured shift was compared for Li.", "limits": "There is no silicon channel, gate metal or fixed charge, and the layer was put at the interface by hand. The potentials have no explicit long-range electrostatics. PET-MAD's energies favour large dipoles more than r²SCAN's do, so it probably exaggerates differences between layers. The slab's free faces can set its gap. The melt's height is fixed by an assumed volume for each oxide, which the added thickness mostly repeats.", "note": "This is one small glass. Its step scatters from glass to glass by 0.6 to 1.2 V, depending on the layer, so only the mean of many is a prediction. A state's shares are as the DFT code divides it among the atoms, and another division would give other shares.", "zero_of_the_shifts": "The blank only adds HfO₂ to HfO₂, which should shift nothing, yet its vacuum step lies 0.26 ± 0.05 V from that of the stack with no layer, for an unknown cause. So the zero of these shifts is unsure by about that much, and those from the blank were mostly more negative than the measured ones.", "threshold_shift_of_all_cells_V": {"mean": -0.633, "standard_error": 0.081, "cells": 126, "mean_from_the_stack_with_no_layer": -0.372}, "r2SCAN": {"vacuum_step_hafnia_less_silica_eV": -0.12, "slab_gap_eV": 3.742, "highest_filled_state_shares": {"O": 0.96, "Si": 0.0, "Hf": 0.04, "Li": 0.0, "Al": 0.0}, "lowest_empty_state_shares": {"O": 0.39, "Si": 0.01, "Hf": 0.59, "Li": 0.0, "Al": 0.0}, "threshold_shift_V": -1.709, "largest_force_left_eV_per_angstrom": 0.065, "dopants": {"Al": {"effective_coordination_number": 3.83, "oxygen_bond_angstrom": 1.758, "share_of_its_oxygens_on_Si": 0.38, "share_of_its_oxygens_on_Hf": 0.62}, "Li": {"effective_coordination_number": 3.01, "oxygen_bond_angstrom": 1.967, "share_of_its_oxygens_on_Si": 0.69, "share_of_its_oxygens_on_Hf": 0.5}}, "Si_O_Si_bridges": 39, "oxygens_on_one_Si": 18, "O_O_bonds": 0}, "structure_from_the_learned_potentials": {"cell_angstrom": [10.5, 10.5, 28.0], "elements": "O O Si O O Si O O O O Si Si O Si O O Si Si Si O Si O O O Si Si O O O O Si Si O O O O Si O O O O O Si O Si Si O Si O O O O Si O O O O O O O O Si O Si Si Si O O Si O O O O O Hf O O O O O O Hf Hf Hf Hf O Hf Hf O O O O O O O Hf O Hf O O O O O O Hf O Hf Hf O O Hf O Hf O O O O O Hf Hf Hf O O Hf O O O Hf O O O Hf Hf O O Hf O O O O Hf Hf O O Li Li Al O O O O Li Al Li Li O O Li", "tags": "10011100110111100111001010010100011010000001010000110001011001111111010121122121211112211111222221211221122211222122111111112222111221221211222211111111111111", "positions_angstrom": [[8.953, 5.822, 18.616], [4.109, 6.675, 7.616], [1.584, 4.051, 8.139], [8.935, 8.953, 12.375], [7.234, 5.447, 11.392], [2.015, 4.132, 11.268], [2.352, 7.379, 5.863], [8.678, 5.124, 7.756], [3.849, 1.582, 10.452], [8.34, 3.79, 9.763], [1.629, 8.667, 6.583], [8.645, 6.718, 17.28], [9.46, 0.878, 11.838], [1.671, 9.254, 9.636], [4.847, 10.322, 13.814], [1.655, 8.47, 8.209], [7.398, 9.168, 8.672], [2.252, 6.263, 13.3], [8.316, 10.274, 11.588], [3.525, 6.831, 16.022], [3.836, 0.393, 6.441], [2.869, 3.189, 7.671], [3.62, 5.512, 13.821], [0.127, 3.354, 7.975], [4.594, 6.145, 14.979], [7.943, 5.652, 6.392], [7.91, 9.407, 5.572], [1.616, 5.508, 12.012], [6.96, 10.434, 7.752], [0.717, 8.678, 10.729], [5.672, 6.67, 8.036], [6.789, 10.482, 6.131], [5.194, 10.15, 5.891], [1.616, 0.404, 9.292], [5.074, 2.105, 12.664], [5.534, 3.272, 6.797], [8.855, 8.566, 13.992], [0.074, 8.82, 6.095], [6.182, 8.06, 8.731], [6.534, 6.389, 6.704], [7.602, 4.289, 5.52], [2.514, 9.981, 6.189], [3.943, 3.288, 6.442], [3.291, 9.468, 10.143], [9.007, 8.393, 6.298], [5.966, 0.827, 13.193], [3.984, 0.674, 8.046], [2.973, 6.073, 6.61], [8.116, 2.613, 7.423], [3.692, 1.853, 5.687], [1.135, 2.93, 11.874], [1.704, 4.336, 9.713], [9.042, 3.619, 8.27], [3.614, 4.779, 5.787], [7.008, 1.477, 5.487], [5.678, 7.219, 14.496], [8.846, 6.849, 5.745], [3.6, 3.926, 11.495], [7.877, 5.708, 16.167], [8.65, 8.45, 7.896], [5.913, 5.393, 9.004], [3.251, 0.502, 9.462], [7.531, 3.189, 16.044], [6.717, 4.508, 16.418], [4.645, 2.731, 11.252], [6.824, 4.585, 10.128], [7.521, 9.225, 14.519], [5.923, 3.26, 10.443], [7.038, 2.917, 6.257], [8.104, 9.591, 10.077], [1.665, 5.462, 7.361], [6.777, 0.14, 11.939], [0.237, 5.923, 22.507], [5.404, 4.802, 15.51], [10.258, 4.119, 18.257], [7.878, 7.664, 20.498], [5.157, 0.669, 20.693], [1.074, 5.902, 14.475], [7.922, 2.412, 22.453], [4.148, 9.622, 18.858], [0.232, 2.423, 22.512], [3.182, 0.228, 15.009], [3.864, 7.856, 17.942], [9.577, 5.397, 14.758], [1.645, 6.159, 16.512], [0.23, 9.426, 22.513], [6.63, 4.164, 22.08], [6.206, 8.757, 15.963], [6.625, 10.385, 17.216], [8.762, 6.931, 13.818], [5.695, 7.491, 17.378], [3.824, 5.915, 18.782], [7.878, 4.162, 20.495], [7.922, 9.409, 22.458], [5.157, 4.169, 20.69], [1.38, 7.674, 22.084], [10.407, 0.671, 20.696], [4.842, 0.796, 17.881], [2.627, 7.68, 20.497], [3.967, 2.434, 18.829], [9.456, 9.57, 18.764], [7.877, 0.661, 20.5], [5.157, 7.672, 20.692], [8.856, 2.65, 18.816], [0.634, 1.404, 12.981], [10.405, 7.674, 20.697], [4.042, 2.42, 20.979], [6.628, 7.664, 22.083], [9.9, 1.824, 14.539], [1.978, 2.04, 14.668], [1.378, 0.674, 22.087], [7.927, 5.908, 22.453], [9.293, 2.418, 20.982], [6.471, 1.863, 18.636], [5.481, 2.417, 22.507], [2.673, 9.425, 22.458], [1.971, 10.466, 13.166], [4.113, 1.578, 16.17], [2.961, 4.094, 18.383], [10.487, 9.207, 16.888], [0.668, 1.907, 16.209], [1.175, 2.72, 18.062], [2.464, 7.8, 13.113], [8.181, 0.594, 18.284], [2.628, 4.172, 20.494], [2.678, 5.924, 22.448], [2.675, 2.427, 22.456], [9.295, 5.918, 20.981], [4.244, 9.463, 16.312], [10.256, 4.03, 16.263], [2.711, 4.401, 16.457], [9.291, 9.421, 20.984], [6.626, 0.664, 22.084], [1.699, 8.043, 17.348], [5.484, 5.918, 22.504], [4.045, 5.921, 20.976], [1.236, 5.398, 18.373], [10.407, 4.169, 20.696], [10.112, 6.74, 16.485], [1.506, 0.032, 16.329], [1.382, 4.171, 22.082], [4.04, 9.421, 20.983], [5.48, 9.417, 22.511], [2.628, 0.678, 20.501], [6.931, 6.494, 12.958], [9.528, 8.1, 10.613], [8.265, 2.535, 14.588], [8.73, 4.017, 13.671], [6.387, 4.56, 17.971], [10.16, 8.994, 14.85], [8.21, 8.214, 16.966], [3.599, 3.269, 15.239], [7.121, 3.421, 19.006], [1.026, 8.837, 12.629], [3.418, 9.215, 12.291], [9.595, 0.711, 16.852], [7.068, 1.432, 14.133], [8.659, 4.204, 11.787]]}, "structure_after_r2SCAN": {"cell_angstrom": [10.5, 10.5, 28.0], "elements": "O O Si O O Si O O O O Si Si O Si O O Si Si Si O Si O O O Si Si O O O O Si Si O O O O Si O O O O O Si O Si Si O Si O O O O Si O O O O O O O O Si O Si Si Si O O Si O O O O O Hf O O O O O O Hf Hf Hf Hf O Hf Hf O O O O O O O Hf O Hf O O O O O O Hf O Hf Hf O O Hf O Hf O O O O O Hf Hf Hf O O Hf O O O Hf O O O Hf Hf O O Hf O O O O Hf Hf O O Li Li Al O O O O Li Al Li Li O O Li", "tags": "10011100110111100111001010010100011010000001010000110001011001111111010121122121211112211111222221211221122211222122111111112222111221221211222211111111111111", "positions_angstrom": [[8.659, 5.61, 18.587], [4.109, 6.675, 7.616], [1.584, 4.051, 8.139], [8.815, 8.929, 12.407], [7.127, 5.322, 11.43], [1.961, 4.101, 11.264], [2.352, 7.379, 5.863], [8.678, 5.124, 7.756], [3.773, 1.567, 10.462], [8.312, 3.779, 9.752], [1.629, 8.667, 6.583], [8.374, 6.517, 17.262], [9.294, 0.886, 11.836], [1.62, 9.261, 9.627], [4.538, 10.329, 13.606], [1.655, 8.47, 8.209], [7.398, 9.168, 8.672], [2.029, 6.183, 13.329], [8.19, 10.245, 11.608], [3.274, 6.606, 16.047], [3.836, 0.393, 6.441], [2.869, 3.189, 7.671], [3.368, 5.374, 13.822], [0.127, 3.354, 7.975], [4.348, 5.946, 14.998], [7.943, 5.652, 6.392], [7.91, 9.407, 5.572], [1.477, 5.462, 11.984], [6.96, 10.434, 7.752], [0.634, 8.682, 10.69], [5.672, 6.67, 8.036], [6.789, 10.482, 6.131], [5.194, 10.15, 5.891], [1.583, 0.404, 9.254], [5.105, 2.158, 12.61], [5.534, 3.272, 6.797], [8.625, 8.423, 13.986], [0.074, 8.82, 6.095], [6.182, 8.06, 8.731], [6.534, 6.389, 6.704], [7.602, 4.289, 5.52], [2.514, 9.981, 6.189], [3.943, 3.288, 6.442], [3.234, 9.463, 10.141], [9.007, 8.393, 6.298], [5.785, 0.753, 13.13], [3.984, 0.674, 8.046], [2.973, 6.073, 6.61], [8.116, 2.613, 7.423], [3.692, 1.853, 5.687], [1.117, 2.868, 11.861], [1.673, 4.328, 9.707], [9.042, 3.619, 8.27], [3.614, 4.779, 5.787], [7.008, 1.477, 5.487], [5.442, 7.012, 14.528], [8.846, 6.849, 5.745], [3.56, 3.938, 11.449], [7.612, 5.524, 16.121], [8.65, 8.45, 7.896], [5.913, 5.393, 9.004], [3.216, 0.489, 9.452], [7.301, 2.996, 16.02], [6.471, 4.307, 16.386], [4.599, 2.736, 11.205], [6.774, 4.528, 10.11], [7.233, 8.99, 14.47], [5.847, 3.202, 10.307], [7.038, 2.917, 6.257], [8.072, 9.564, 10.087], [1.665, 5.462, 7.361], [6.624, 0.062, 11.887], [-0.084, 5.705, 22.485], [5.148, 4.58, 15.482], [9.965, 3.92, 18.243], [7.556, 7.446, 20.477], [4.835, 0.451, 20.672], [0.829, 5.776, 14.455], [7.6, 2.195, 22.431], [3.867, 9.409, 18.818], [-0.09, 2.205, 22.49], [2.97, 0.044, 14.986], [3.606, 7.618, 17.95], [9.332, 5.246, 14.739], [1.37, 5.953, 16.521], [-0.092, 9.208, 22.492], [6.308, 3.946, 22.058], [5.998, 8.527, 16.0], [6.368, 10.17, 17.232], [8.571, 6.793, 13.757], [5.433, 7.26, 17.39], [3.526, 5.69, 18.768], [7.556, 3.944, 20.473], [7.6, 9.191, 22.437], [4.835, 3.951, 20.668], [1.058, 7.456, 22.063], [10.085, 0.453, 20.674], [4.581, 0.59, 17.873], [2.306, 7.462, 20.476], [3.669, 2.208, 18.805], [9.186, 9.372, 18.74], [7.556, 0.443, 20.478], [4.835, 7.454, 20.67], [8.564, 2.449, 18.798], [0.507, 1.37, 12.978], [10.083, 7.456, 20.676], [3.72, 2.202, 20.958], [6.306, 7.446, 22.061], [9.709, 1.664, 14.529], [1.774, 1.903, 14.662], [1.056, 0.456, 22.066], [7.605, 5.69, 22.432], [8.971, 2.2, 20.96], [6.187, 1.669, 18.616], [5.159, 2.199, 22.485], [2.351, 9.207, 22.436], [1.722, 10.358, 13.139], [3.896, 1.384, 16.149], [2.662, 3.871, 18.374], [10.273, 9.052, 16.91], [0.444, 1.732, 16.203], [0.888, 2.528, 18.069], [2.263, 7.728, 13.18], [7.92, 0.404, 18.271], [2.306, 3.954, 20.472], [2.356, 5.706, 22.427], [2.354, 2.209, 22.434], [8.973, 5.7, 20.959], [4.032, 9.26, 16.214], [10.015, 3.877, 16.243], [2.424, 4.187, 16.449], [8.969, 9.203, 20.963], [6.305, 0.446, 22.063], [1.456, 7.846, 17.335], [5.162, 5.7, 22.482], [3.723, 5.703, 20.954], [0.943, 5.196, 18.368], [10.085, 3.951, 20.674], [9.841, 6.55, 16.477], [1.287, -0.135, 16.304], [1.061, 3.953, 22.061], [3.719, 9.203, 20.961], [5.158, 9.199, 22.489], [2.306, 0.46, 20.479], [6.706, 6.36, 12.981], [9.45, 8.091, 10.643], [8.064, 2.346, 14.579], [8.517, 3.838, 13.668], [6.124, 4.362, 17.933], [9.885, 8.834, 14.908], [7.928, 8.009, 16.961], [3.368, 3.079, 15.252], [6.835, 3.223, 18.976], [0.848, 8.77, 12.6], [3.27, 9.171, 12.326], [9.364, 0.552, 16.862], [6.892, 1.19, 14.168], [8.522, 4.057, 11.808]]}, "run_times": ["melt and quench of 2 cells with the learned potential PET-MAD, 64 runs (158 atoms): 1,994 to 8,509 s each on 4 vCPUs (AMD EPYC, Intel Xeon).", "r²SCAN relaxation, 126 runs (158 atoms): 89 to 1,089 s each on 16 vCPUs (AMD EPYC, Intel Xeon).", "HSE06 single point, 4 runs (158 atoms): 384 to 628 s each on 16 vCPUs (AMD EPYC, Intel Xeon)."]}